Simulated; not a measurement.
{"formula": "Rb2SbB3O8", "space_group": "P2_1/c", "property": "point defect", "of": {"defect": "interstitial H"}, "method": {"name": "HSE06 supercell at one k-point, with the atoms held where r²SCAN left them after a search in PBEsol, and corrected for its size", "program": "VASP 6.6.1, with our DFT code for the band gap and the permittivities, and pydefect 0.10.1 for the correction"}, "notes": ["Charges from +1 to −1 were calculated, in a supercell of 112 atoms whose images lie 11.5 Å apart. There, at one mean-value k-point, away from Γ, VASP relaxed eleven defect structures with PBEsol, and then, with r²SCAN, the best at each charge that the defect held. A relaxation stops, often at its first step in the second functional, once it is predicted to gain under 4 meV more in the first or 8 meV in the second, and that gain is counted. One that runs out of steps may have up to 50 meV left. The size correction (after Kumagai and Oba) uses a static permittivity of 6.2 to 7.1 by axis.", "VASP then ran HSE06 on four of the defect's structures and on the perfect cell, with the atoms held. Those are the states that were stable in r²SCAN or might become so, and the hybrid hasn't tested any other charge. The valence-band top is the perfect cell's highest level, moved by r²SCAN's step from its k-point to the true top, and the gap of 5.7 eV is HSE06's by our DFT code. These values leave out spin–orbit coupling, which hardly changes the ground state's gap.", "Only its likeliest places were calculated, so a lower one may have been missed. Only the nearest neighbours are listed, so longer bonds may be left out.", "The remaining notes are on the crystal's structure and ground state.", "The gap in r²SCAN is typically 20 to 30% too narrow, by our tests."], "caution": "Some of these results are doubtful; see the notes after them.", "values": {"host_band_gap_eV": 5.67, "stable_charges": [1, -1], "transition_levels": [{"charges": "+1/-1", "above_valence_band_eV": 3.78, "below_conduction_band_eV": 1.89}]}, "structure": {"cell": {"a": 5.97, "b": 11.368, "c": 11.376, "beta": 103.67}, "sites": [["Rb", "4e", 0.2103, 0.0995, 0.416], ["Rb", "4e", 0.2504, 0.0977, 0.0175], ["Sb", "4e", 0.3695, 0.6902, 0.7193], ["B", "4e", 0.0989, 0.1666, 0.7073], ["B", "4e", 0.2423, 0.7405, 0.4468], ["B", "4e", 0.3332, 0.5237, 0.2046], ["O", "4e", 0.0155, 0.736, 0.9015], ["O", "4e", 0.0479, 0.6526, 0.7068], ["O", "4e", 0.1507, 0.0499, 0.6631], ["O", "4e", 0.2907, 0.641, 0.1806], ["O", "4e", 0.3094, 0.2276, 0.7701], ["O", "4e", 0.3078, 0.6614, 0.5416], ["O", "4e", 0.4159, 0.7153, 0.8979], ["O", "4e", 0.4506, 0.5175, 0.7403]], "relaxed_in": "r²SCAN", "starting_structure": "a measured one from the Crystallography Open Database"}, "ground_state": {"method": "r²SCAN", "program": "our DFT code", "energy_above_hull_meV_per_atom": 0, "magnetic_order": "none"}, "notes_on_the_results": {"notes": ["As the Fermi level rises through the gap, the defect's charge goes from +1 to −1. (+1/−1) lies 3.78 eV above the valence-band top and 1.89 eV below the conduction-band bottom. It takes more than one electron at once (negative U), and there the charge 0 lies 0.43 eV higher.", "Counting from the valence-band top, the study from r²SCAN's energies, in the same gap, has (+1/−1) at 3.74 eV.", "At a charge of +1, it has 1 O at 0.97 Å. At a charge of −1, it has 1 O at 0.97 Å, and 2 O atoms have moved 0.9 to 1.1 Å off their sites.", "In r²SCAN the lowest state at a charge of −1 came from the proton's own structure, and lies 0.02 eV below the best from the other starting structures. From +1 to that state the H stays bonded to O, and one Sb–O bond lengthens from 1.97 to 2.89 Å.", "HSE06 often makes so wide a gap too narrow, by a few tenths of an eV or, in the widest, by over 2 eV, so levels may lie further from one edge or both than is given, and one just inside the true gap may be missed."], "on_the_method": {"known_error": "This sort of defect wasn't checked systematically, but donors' levels deeper than 0.1 eV were 0.3 eV from measured ones on average, and anion vacancies' 0.5 eV."}}, "run_times": {"this_property": ["Our DFT code, r²SCAN single point (56 atoms, 16 k-points): 12 s on 16 vCPUs (Intel Xeon).", "Our DFT code, HSE06 single point with band energies (56 atoms, 8 k-points, bands at 1 k-point): 4.4 min on 32 vCPUs (Intel Xeon).", "Our DFT code, r²SCAN single point with band energies (56 atoms, 36 k-points, bands at 4 k-points): 16 s on 16 vCPUs (Intel Xeon).", "Our DFT code, r²SCAN DFPT Γ-point phonons, permittivity and Born charges with their ground state (56 atoms, 16 k-points, further k-points of its own for the field's response): 2.1 min on 16 vCPUs (AMD EPYC).", "pydefect, finite-size charge corrections, 15 runs: 2 to 4 s each on 4 vCPUs, summing to 41 s.", "Its runs, timed or not, include those on the perfect crystal, and the semilocal search for the defect's structures."]}}